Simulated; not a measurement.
{"formula": "La4RuSi", "space_group": "C2/c", "property": "Mössbauer parameters", "of": {"nucleus": "99Ru"}, "method": {"name": "r²SCAN", "program": "dft", "known_error": "In our tests its isomer shifts missed 11 measured ones by 0.06 mm/s on average, of a range of 1.9."}, "notes": ["The parameters are for atoms at rest. Velocities are for the γ ray of 89.4 keV. The coupling is eQVzz, for the excited level's tabulated quadrupole moment Q of +231 mb (Stone, IAEA, INDC(NDS)-0833, 2021).", "The hyperfine field rests on the calculated magnetic order, leaves out its orbital and dipolar parts, which can be as large, and isn't given as a value. In our tests on two oxides, with parallel spins, it was 0.9 and 2.9 times the measured one.", "The isomer shift is against Ru metal, from the density at the nucleus by a straight line that is fitted to the measured shifts of 11 sites. Four of those are complex ions, which we calculated in salts of our own choice. We haven't compared this nucleus's calculated couplings with measured ones.", "The gradients are those of the magnetic state, whose order, uneven filling of the orbitals or slight distortion can give a site a gradient or an asymmetry that the structure's symmetry forbids."], "caution": "The crystal's structure or ground state is in some doubt; see the notes after the results.", "values": {"sites": {"Ru": {"isomer_shift_mm_per_s": 0.13, "quadrupole_coupling_mm_per_s": 1.13, "Vzz_1e21_V_per_m2": 14.6, "asymmetry": 0.15, "Vzz_axis": "at 27° to its shortest bond (to La)", "contact_hyperfine_field_T": null}}}, "structure": {"cell": {"a": 9.104, "b": 14.096, "c": 6.451, "beta": 121.52}, "sites": [["La", "8f", 0.1215, 0.1857, 0.0826], ["La", "8f", 0.2179, 0.4372, 0.3166], ["Ru", "4e", 0, 0.0061, 0.25], ["Si", "4e", 0, 0.6254, 0.25]], "relaxed_in": "r²SCAN", "starting_structure": "a calculated one from the Alexandria database"}, "ground_state": {"method": "r²SCAN", "program": "dft", "energy_above_hull_meV_per_atom": 61, "magnetic_order": "ferromagnetic", "kind_of_order_is_decided_in_this_method": false}, "notes_on_the_results": {"notes": ["At Ru the calculation gives a contact hyperfine field of −3.4 T, counted as positive along the crystal's net spin moment.", "By Löwdin's projections, Ru's d orbitals hold 7.45 electrons, and dxy + dx²−y² − (dxz + dyz)/2 − dz² is −0.06, with z along the axis of Vzz. These counts move charge from anions to cations, so they compare only between sites with like neighbours, and to about 0.03 electron. A positive imbalance makes Vzz more positive, but uneven p orbitals, which aren't counted, often outweigh it.", "The remaining notes are on the crystal's structure and ground state.", "The magnetic order is undecided, since a rougher run with opposed spins, which are slight within the atomic spheres, ended near or below parallel spins and wasn't followed up. DFT often gives a metal weak moments that the real one lacks, so this one's may not be real."]}, "run_times": {"this_property": ["r²SCAN single point with electric field gradients, 2 runs (12 atoms, spin-polarised): 87 s (288 k-points) and 2.2 min (540 k-points) on 16 vCPUs (AMD EPYC).", "r²SCAN single point (12 atoms, 288 k-points, spin-polarised): 2.0 min on 16 vCPUs (AMD EPYC).", "Together these used 90 vCPU-minutes."]}}